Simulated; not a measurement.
{"formula": "BaGa2Bi2", "space_group": "I4/mmm", "property": "relaxed structure and formation energy", "method": {"name": "r²SCAN+rVV10", "program": "dft"}, "notes": ["A learned potential took the relaxation's first steps, and DFT finished it. No distortion of lower symmetry was looked for, except any that an order of spins or orbitals brings, so the crystal may be unstable against one.", "The values with spin–orbit coupling rest on a further run, with no atom moved. All the others leave it out.", "The hull is built from a list of measured and predicted phases of these elements, in the same method. Most of those were relaxed by a learned potential and then loosely by DFT, which in a few left the potential's cell as it was.", "Without spin–orbit coupling, which lowers free atoms of Tl, Pb, Bi and Po, the cohesive energy is too high.", "The states at the Fermi level are averaged over about 0.1 eV.", "The formation energy is relative to bcc Ba, α-Ga and rhombohedral Bi."], "values": {"formation_energy_eV_per_atom": -0.435, "energy_above_hull_meV_per_atom": 101, "cohesive_energy_eV_per_atom": 3.11, "band_gap_eV": 0.0, "states_at_fermi_level_per_eV_per_atom": 0.3, "unenhanced_sommerfeld_coefficient_mJ_per_K2_per_mol_of_atoms": 0.7, "density_g_per_cm3": 7.91, "volume_Å3_per_atom": 29.18, "magnetic_order": "none", "formation_energy_with_spin_orbit_eV_per_atom": -0.427, "band_gap_with_spin_orbit_eV": 0.0, "states_at_fermi_level_with_spin_orbit_per_eV_per_atom": 0.37, "dimensions_of_bonding": 3, "is_polar": false, "nearest_neighbours_Å": {"Ga–Ga": 2.55, "Ga–Bi": 2.97, "Ba–Ga": 3.66}, "neighbours": {"Ba": "10 Ga (2 at 3.66 and 8 at 4.05 Å) and 8 Bi at 3.67 Å", "Ga": "1 Ga at 2.55 Å, 4 Bi at 2.97 Å and 5 Ba (1 at 3.66 and 4 at 4.05 Å)", "Bi": "4 Ga at 2.97 Å and 4 Ba at 3.67 Å"}, "shortest_distances_of_other_pairs_Å": {"Bi–Bi": 3.84}, "lowest_mixture_of_other_formulas": [{"formula": "BaGa4", "space_group": "I4/mmm", "share_of_atoms": 0.5, "formation_energy_eV_per_atom": -0.527, "structure_is_from": "the Materials Project"}, {"formula": "BaBi2", "space_group": "P2_1/m", "share_of_atoms": 0.3, "formation_energy_eV_per_atom": -0.817, "structure_is_by_analogy": true}, {"formula": "Bi", "share_of_atoms": 0.2}], "energy_above_that_mixture_meV_per_atom": 73}, "structure": {"cell": {"a": 5.436, "c": 9.873}, "sites": [["Ba", "2a", 0, 0, 0], ["Ga", "4e", 0, 0, 0.3709], ["Bi", "4d", 0, 0.5, 0.25]], "relaxed_in": "r²SCAN+rVV10", "before_relaxation": {"source": "a calculated one from the Alexandria database", "space_group": "I4/mmm", "cell": {"a": 5.515, "c": 10.099}, "sites": [["Ba", "2a", 0, 0, 0], ["Ga", "4e", 0, 0, 0.3716], ["Bi", "4d", 0, 0.5, 0.25]]}}, "notes_on_the_results": {"notes": ["The crystal lies 101 meV per atom above another structure of this formula, one built by analogy with a form of BaGa₂Sb₂, in space group Pnma. That structure has a formation energy of −0.536 eV per atom and 30.6 Å³ per atom, and is listed with 40 atoms in its primitive cell. On its own mesh of k-points, that structure's gap is 0.1 eV in r²SCAN+rVV10 (a full calculation, which looks between those k-points, may find it up to 1 eV narrower, or closed).", "No moments survive from a start with parallel spins."], "on_the_method": {"known_error": "On compounds with a large volume per atom in our tests, it missed measured formation enthalpies by 0.06 eV per atom and volumes by 1.7% on average. Its competing phases and elements may have used any of our builds. Put on one zero, their energies agreed within 0.13 meV per atom in nine of ten, but about one magnetic run in fifty ended in another state."}}, "run_times": {"relaxation_and_ground_state": ["The learned potential PET-MAD, first guess at the structure, which DFT may not use (5 atoms): 12 s on 4 vCPUs (AMD EPYC).", "r²SCAN+rVV10 single point, 4 runs (5 atoms): from 10 s (245 k-points, light settings) to 18 s (245 k-points, spin-polarised, light settings) on 4 vCPUs (Intel Xeon), summing to 59 s.", "r²SCAN+rVV10 relaxation (5 atoms, 245 k-points, 5 steps): 17 s on 4 vCPUs (Intel Xeon).", "r²SCAN+rVV10 single point with band energies (5 atoms, 288 k-points, bands at 153 k-points): 32 s on 4 vCPUs (Intel Xeon).", "r²SCAN+rVV10 single point with density of states (5 atoms, 147 k-points, 1,176-point k-mesh for the density of states): 18 s on 4 vCPUs (Intel Xeon).", "r²SCAN+rVV10+SOC single point with density of states (5 atoms, 147 k-points, 1,176-point k-mesh for the density of states): 13 s on 16 vCPUs (Intel Xeon).", "Together these used 13 vCPU-minutes."]}}